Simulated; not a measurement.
{"formula": "K2ZnGe2O6", "space_group": "C222_1", "property": "Seebeck coefficient against doping and temperature", "of": {"carriers": "electrons"}, "method": {"name": "Boltzmann equation at a constant relaxation time, on HSE06's bands with spin–orbit coupling, as our own script fitted them to its levels and r²SCAN's", "program": "The DFT code and BoltzTraP2 26.3.1", "known_error": "In our only tests with gaps over 1 eV in r²SCAN, on three oxides and TiCoSb, whose gaps reach 2.2 eV, it fell short of all 14 measured coefficients, typically by a third. Our checks add no k-points between the lines that a note describes, so a value can occasionally be off by several times what they show, above all where many bands cross near an edge, as in a supercell."}, "notes": ["Each mass is that of one parabolic band with as many electrons and the same conductivity or Seebeck coefficient.", "The values without an axis are for grains of all orientations side by side.", "While one sign of carrier conducts, the coefficient depends on how the relaxation time changes with energy, and not on its length. The second set of values has scattering in proportion to the density of states, which in doped crystals missed measurements by more, nearly always falling short, and sometimes had the wrong sign.", "The highest power factor is sought among the dopings of 10¹⁷ to 10²¹ per cm³ that give the coefficient the carriers' own sign, and leave the Fermi level within 0.5 eV of the gap.", "Doping only moves the Fermi level in the static crystal's bands, which is crude at 10²¹ per cm³. Phonon drag and polarons are left out, and whether the crystal can be so doped or so heated isn't calculated.", "The remaining notes are on the crystal's structure and ground state.", "The gap in r²SCAN is typically 20 to 30% too narrow, by our tests."], "caution": "Some of these results are doubtful; see the notes after them.", "structure": {"cell": {"a": 6.376, "b": 9.806, "c": 10.825}, "sites": [["K", "8c", 0.111, 0.1739, 0.0764], ["Zn", "4b", 0, 0.7989, 0.25], ["Ge", "8c", 0.1596, 0.4907, 0.8606], ["O", "4a", 0.5057, 0, 0], ["O", "4b", 0, 0.426, 0.25], ["O", "8c", 0.1199, 0.0918, 0.6178], ["O", "8c", 0.2121, 0.3232, 0.8224]], "relaxed_in": "r²SCAN", "starting_structure": "a calculated one from the Materials Project"}, "values": {"net_doping_per_cm3": [1e+18, 1e+19, 1e+20, 1e+21], "seebeck_coefficient_microvolt_per_K": {"300 K": [-381, -193, -58, null], "600 K": [-472, -277, -109, null], "900 K": [-525, -329, -149, null]}, "seebeck_coefficient_with_scattering_by_density_of_states_microvolt_per_K": {"300 K": [-337, -153, -36, null], "600 K": [-425, -232, -74, null], "900 K": [-476, -281, -107, null]}, "seebeck_coefficient_by_axis_microvolt_per_K": {"a": {"300 K": [-382, -193, -58, null], "600 K": [-472, -277, -109, null], "900 K": [-525, -329, -148, null]}, "b": {"300 K": [-382, -193, -58, null], "600 K": [-472, -277, -109, null], "900 K": [-525, -329, -148, null]}, "c": {"300 K": [-381, -193, -58, null], "600 K": [-472, -277, -109, null], "900 K": [-525, -329, -149, null]}}, "conductivity_over_relaxation_time_1e18_per_ohm_m_s": {"300 K": [0.066, 0.66, 6.3, null], "600 K": [0.065, 0.64, 6.2, null], "900 K": [0.063, 0.63, 6.1, null]}, "conductivity_over_relaxation_time_by_axis_1e18_per_ohm_m_s": {"a": {"300 K": [0.063, 0.63, 6.0, null], "600 K": [0.062, 0.62, 5.9, null], "900 K": [0.06, 0.6, 5.8, null]}, "b": {"300 K": [0.066, 0.66, 6.3, null], "600 K": [0.064, 0.64, 6.2, null], "900 K": [0.063, 0.63, 6.1, null]}, "c": {"300 K": [0.069, 0.69, 6.6, null], "600 K": [0.067, 0.67, 6.5, null], "900 K": [0.066, 0.65, 6.3, null]}}, "fermi_level_above_the_conduction_band_bottom_eV": {"300 K": [-0.05, 0.02, 0.18, null], "600 K": [-0.15, -0.03, 0.17, null], "900 K": [-0.28, -0.09, 0.15, null]}, "conductivity_mass_in_electron_masses": {"300 K": [0.43, 0.43, 0.45, null], "600 K": [0.44, 0.44, 0.46, null], "900 K": [0.45, 0.45, 0.46, null]}, "seebeck_mass_in_electron_masses": {"300 K": [0.42, 0.42, 0.42, null], "600 K": [0.42, 0.42, 0.43, null], "900 K": [0.43, 0.43, 0.43, null]}, "highest_power_factor_over_relaxation_time_1e10_W_per_m_K2_s": {"300 K": 2.7, "600 K": 7.5, "900 K": 14}, "doping_at_that_power_factor_per_cm3": {"300 K": 3e+19, "600 K": 7e+19, "900 K": 1e+20}, "seebeck_coefficient_at_that_power_factor_microvolt_per_K": {"300 K": -128, "600 K": -135, "900 K": -134}, "gap_of_these_bands_eV": 4.8}, "ground_state": {"method": "r²SCAN", "program": "dft", "energy_above_hull_meV_per_atom": 0, "magnetic_order": "none"}, "notes_on_the_results": {"notes": ["The bands are r²SCAN's, corrected by a fit to HSE06's own levels at 37 k-points. Near the edges the fit misses a point that is left out of it by about 3 meV, on average.", "The bands have a gap of 4.80 eV, against a gap of 3.60 eV in r²SCAN with spin–orbit coupling.", "Within 0.3 eV of their bottom, the conduction bands have minima at Γ (one valley).", "The sums count the calculated bands' states within 1.2 eV of the band edges, with BoltzTraP2's limit on the Fermi function's argument (fd._FD_XMAX) set to 60. For the second set, our script finds the mean squared velocity at each energy in bins of 0.005 meV, on up to eight randomly shifted k-meshes.", "BoltzTraP2 interpolated the bands from 396 k-points that symmetry leaves distinct, and misses further points near the edges by about 1 meV. The crystal's lattice planes lie up to 10.8 Å apart, so each k-point near a band edge was put on a line of 16 across the zone, at right angles to those planes. As a check, the sums were repeated with lines of half as many, and with a Fourier series that is smoother from one line to the next, each time with other random shifts. That changes the given tables of Seebeck coefficients and conductivities by 2% or less, with a coefficient's size taken as at least 86 μV/K and at most 500.", "A null Seebeck coefficient at one doping is where the Fermi level would lie over 0.5 eV beyond the gap, which wasn't calculated."]}, "run_times": {"this_property": ["r²SCAN+SOC single point with band energies, 4 runs (22 atoms, 32 k-points): from 28 s (bands at 7 k-points) to 73 s (bands at 47 k-points) on 16 vCPUs, summing to 3.2 min.", "Gaussian-process model of a hybrid's correction to the bands, 3 runs: 1 to 2 s each on 4 vCPUs (AMD EPYC), summing to 4 s.", "HSE06+SOC single point with band energies, 4 runs (22 atoms, 16 k-points, light settings): from 99 s (bands at 6 k-points) to 2.3 min (bands at 9 k-points) on 32 vCPUs (AMD EPYC), summing to 7.9 min.", "r²SCAN+SOC single point with band energies, 4 runs (22 atoms, 32 k-points): from 1.7 min (bands at 79 k-points) to 2.7 min (bands at 80 k-points) on 16 vCPUs (Intel Xeon), summing to 8.5 min.", "BoltzTraP2, band interpolation and Boltzmann transport, 3 runs (22 atoms, 32 bands): from 50 s (214 irreducible k-points) to 64 s (396 irreducible k-points) on 4 vCPUs (AMD EPYC), summing to 3.0 min.", "BoltzTraP2, band interpolation and search for valleys (22 atoms, 32 bands, 84 irreducible k-points): 4 s on 4 vCPUs (AMD EPYC).", "Together these used 7.5 vCPU-hours."]}}